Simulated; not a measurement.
{"series": "Ions by the loss of NHtBu from B(NHtBu)X2, in the gas", "what_changes": "the ligand X", "about": "These values are gathered from the members' own records, and the series may have further members that aren't given here. A pair of members is compared in the methods that have both. The methods disagree on it if two put it in opposite orders, each by more than any stated margin, and it's otherwise too close to tell if one is within that margin. Signs are counted likewise. A percentage is null where the mean size is within the margin. Agreement between methods doesn't show that they're right.", "quantities": [{"quantity": "the threshold at 0 K of dissociative attachment, with the electron on what is lost, in eV", "methods_and_checks": ["A threshold is the least energy that an electron has to bring for the parts at rest, with no barrier or resonance calculated, and a negative one means that the step gives out energy. Single points in PySCF, in a triple-zeta basis with diffuse functions (quadruple zeta for CCSD(T)), on ωB97X-D3(BJ) structures, with a shared spin–orbit shift and, unless the value is vertical, zero-point energy. A member may never have been made. Each ion has the lowest form that any start reached. Other isomers weren't searched for, and may lie lower. Thresholds of attachment aren't checked against measurements."], "members": [{"member": "e⁻ + BH2(NHtBu) → BH2 + NHtBu⁻ (X = H)", "ωB97M-V": 5.16, "PBE0-D3(BJ)": 5.12, "r²SCAN-D4": 4.91, "B2GP-PLYP-D3(BJ)": 5.05, "CCSD(T)": 5.03}, {"member": "e⁻ + BMe2(NHtBu) → BMe2 + NHtBu⁻ (X = Me)", "ωB97M-V": 4.83, "PBE0-D3(BJ)": 4.72, "r²SCAN-D4": 4.5, "B2GP-PLYP-D3(BJ)": 4.74, "CCSD(T)": 4.73}, {"member": "e⁻ + BCl2(NHtBu) → BCl2 + NHtBu⁻ (X = Cl)", "ωB97M-V": 4.91, "PBE0-D3(BJ)": 4.8, "r²SCAN-D4": 4.54, "B2GP-PLYP-D3(BJ)": 4.82, "CCSD(T)": 4.76}], "agreement": {"margin": 0.05, "all methods": {"on_each_member's_sign": {"agree": 3, "disagree": 0}, "on_each_pair's_order": {"agree": 2, "disagree": 0, "too_close_to_tell": 1}}, "PBE0-D3(BJ) against ωB97M-V": {"on_each_member's_sign": {"agree": 3, "disagree": 0}, "on_each_pair's_order": {"agree": 3, "disagree": 0}, "mean_difference": -0.0867, "mean_absolute_difference_as_percent_of_the_mean_size": 1.7, "mean_absolute_difference_in_changes_between_members_as_percent_of_their_mean_size": 21.2}, "r²SCAN-D4 against ωB97M-V": {"on_each_member's_sign": {"agree": 3, "disagree": 0}, "on_each_pair's_order": {"agree": 2, "disagree": 0, "too_close_to_tell": 1}, "mean_difference": -0.317, "mean_absolute_difference_as_percent_of_the_mean_size": 6.4, "mean_absolute_difference_in_changes_between_members_as_percent_of_their_mean_size": 36.4}, "B2GP-PLYP-D3(BJ) against ωB97M-V": {"on_each_member's_sign": {"agree": 3, "disagree": 0}, "on_each_pair's_order": {"agree": 3, "disagree": 0}, "mean_difference": -0.0967, "mean_absolute_difference_as_percent_of_the_mean_size": 1.9, "mean_absolute_difference_in_changes_between_members_as_percent_of_their_mean_size": 6.1}, "CCSD(T) against ωB97M-V": {"on_each_member's_sign": {"agree": 3, "disagree": 0}, "on_each_pair's_order": {"agree": 2, "disagree": 0, "too_close_to_tell": 1}, "mean_difference": -0.127, "mean_absolute_difference_as_percent_of_the_mean_size": 2.6, "mean_absolute_difference_in_changes_between_members_as_percent_of_their_mean_size": 15.2}}}, {"quantity": "the threshold at 0 K of dissociative ionisation, in eV", "methods_and_checks": ["A threshold is the least energy that an electron has to bring for the parts at rest, with no barrier or resonance calculated, and a negative one means that the step gives out energy. Single points in PySCF, in a triple-zeta basis with diffuse functions (quadruple zeta for CCSD(T)), on ωB97X-D3(BJ) structures, with a shared spin–orbit shift and, unless the value is vertical, zero-point energy. A member may never have been made. Each ion has the lowest form that any start reached. Other isomers weren't searched for, and may lie lower. The check that follows covers only the members that are marked as within it. On 16 measured thresholds of dissociative ionisation (of halomethanes, three hydrides and three carbonyls), ωB97M-V is off by a mean of 0.25 eV (2.1%), which passes the limit of 3% that was set beforehand, as do its trends."], "members": [{"member": "e⁻ + BH2(NHtBu) → BH2⁺ + NHtBu + 2 e⁻ (X = H)", "ωB97M-V": 14.06, "PBE0-D3(BJ)": 14.15, "r²SCAN-D4": 14.09, "B2GP-PLYP-D3(BJ)": 13.99, "CCSD(T)": 14.05}, {"member": "e⁻ + BMe2(NHtBu) → BMe2⁺ + NHtBu + 2 e⁻ (X = Me)", "ωB97M-V": 11.43, "PBE0-D3(BJ)": 11.41, "r²SCAN-D4": 11.24, "B2GP-PLYP-D3(BJ)": 11.46, "CCSD(T)": 11.61}, {"member": "e⁻ + BCl2(NHtBu) → BCl2⁺ + NHtBu + 2 e⁻ (X = Cl)", "ωB97M-V": 12.85, "PBE0-D3(BJ)": 12.85, "r²SCAN-D4": 12.66, "B2GP-PLYP-D3(BJ)": 12.84, "CCSD(T)": 12.92}], "agreement": {"margin": 0.05, "all methods": {"on_each_member's_sign": {"agree": 3, "disagree": 0}, "on_each_pair's_order": {"agree": 3, "disagree": 0}}, "PBE0-D3(BJ) against ωB97M-V": {"on_each_member's_sign": {"agree": 3, "disagree": 0}, "on_each_pair's_order": {"agree": 3, "disagree": 0}, "mean_difference": 0.0233, "mean_absolute_difference_as_percent_of_the_mean_size": 0.3, "mean_absolute_difference_in_changes_between_members_as_percent_of_their_mean_size": 4.2}, "r²SCAN-D4 against ωB97M-V": {"on_each_member's_sign": {"agree": 3, "disagree": 0}, "on_each_pair's_order": {"agree": 3, "disagree": 0}, "mean_difference": -0.117, "mean_absolute_difference_as_percent_of_the_mean_size": 1.1, "mean_absolute_difference_in_changes_between_members_as_percent_of_their_mean_size": 8.4}, "B2GP-PLYP-D3(BJ) against ωB97M-V": {"on_each_member's_sign": {"agree": 3, "disagree": 0}, "on_each_pair's_order": {"agree": 3, "disagree": 0}, "mean_difference": -0.0167, "mean_absolute_difference_as_percent_of_the_mean_size": 0.3, "mean_absolute_difference_in_changes_between_members_as_percent_of_their_mean_size": 3.8}, "CCSD(T) against ωB97M-V": {"on_each_member's_sign": {"agree": 3, "disagree": 0}, "on_each_pair's_order": {"agree": 3, "disagree": 0}, "mean_difference": 0.08, "mean_absolute_difference_as_percent_of_the_mean_size": 0.7, "mean_absolute_difference_in_changes_between_members_as_percent_of_their_mean_size": 7.2}}}, {"quantity": "the threshold at 0 K of dissociative attachment, with the electron on what remains, in eV", "methods_and_checks": ["A threshold is the least energy that an electron has to bring for the parts at rest, with no barrier or resonance calculated, and a negative one means that the step gives out energy. Single points in PySCF, in a triple-zeta basis with diffuse functions (quadruple zeta for CCSD(T)), on ωB97X-D3(BJ) structures, with a shared spin–orbit shift and, unless the value is vertical, zero-point energy. A member may never have been made. Each ion has the lowest form that any start reached. Other isomers weren't searched for, and may lie lower. Thresholds of attachment aren't checked against measurements."], "members": [{"member": "e⁻ + BH2(NHtBu) → BH2⁻ + NHtBu (X = H)", "note": "The singlet of BH2⁻ lies too close to its triplet to be sure of its spin.", "ωB97M-V": 5.63, "PBE0-D3(BJ)": 5.32, "r²SCAN-D4": 5.05, "B2GP-PLYP-D3(BJ)": 5.64, "CCSD(T)": 5.58}, {"member": "e⁻ + BMe2(NHtBu) → BMe2⁻ + NHtBu (X = Me)", "ωB97M-V": 5.51, "PBE0-D3(BJ)": 5.44, "r²SCAN-D4": 5.28, "B2GP-PLYP-D3(BJ)": 5.51, "CCSD(T)": 5.38}, {"member": "e⁻ + BCl2(NHtBu) → BCl2⁻ + NHtBu (X = Cl)", "ωB97M-V": 4.22, "PBE0-D3(BJ)": 4.24, "r²SCAN-D4": 4.09, "B2GP-PLYP-D3(BJ)": 4.32, "CCSD(T)": 4.14}], "agreement": {"margin": 0.05, "all methods": {"on_each_member's_sign": {"agree": 3, "disagree": 0}, "on_each_pair's_order": {"agree": 2, "disagree": 1}}, "PBE0-D3(BJ) against ωB97M-V": {"on_each_member's_sign": {"agree": 3, "disagree": 0}, "on_each_pair's_order": {"agree": 2, "disagree": 1}, "mean_difference": -0.12, "mean_absolute_difference_as_percent_of_the_mean_size": 2.6, "mean_absolute_difference_in_changes_between_members_as_percent_of_their_mean_size": 23.4}, "r²SCAN-D4 against ωB97M-V": {"on_each_member's_sign": {"agree": 3, "disagree": 0}, "on_each_pair's_order": {"agree": 2, "disagree": 1}, "mean_difference": -0.313, "mean_absolute_difference_as_percent_of_the_mean_size": 6.1, "mean_absolute_difference_in_changes_between_members_as_percent_of_their_mean_size": 31.9}, "B2GP-PLYP-D3(BJ) against ωB97M-V": {"on_each_member's_sign": {"agree": 3, "disagree": 0}, "on_each_pair's_order": {"agree": 3, "disagree": 0}, "mean_difference": 0.0367, "mean_absolute_difference_as_percent_of_the_mean_size": 0.7, "mean_absolute_difference_in_changes_between_members_as_percent_of_their_mean_size": 7.1}, "CCSD(T) against ωB97M-V": {"on_each_member's_sign": {"agree": 3, "disagree": 0}, "on_each_pair's_order": {"agree": 3, "disagree": 0}, "mean_difference": -0.0867, "mean_absolute_difference_as_percent_of_the_mean_size": 1.7, "mean_absolute_difference_in_changes_between_members_as_percent_of_their_mean_size": 5.7}}}]}